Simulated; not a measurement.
{"formula": "Y6Ag2Zn", "space_group": "Immm", "property": "relaxed structure and formation energy", "method": {"name": "r²SCAN", "program": "dft", "known_error": "On alloys and other crystals with few anions or none in our tests, it missed measured formation enthalpies by 0.05 eV per atom and volumes by 1.5% on average. Its competing phases and elements may have used any of our builds. Put on one zero, their energies agreed within 0.13 meV per atom in nine of ten, but about one magnetic run in fifty ended in another state."}, "notes": ["A learned potential took the relaxation's first steps, and DFT finished it. No distortion of lower symmetry was looked for, except any that an order of spins or orbitals brings, so the crystal may be unstable against one.", "The hull is built from a list of measured and predicted phases of these elements, in the same method. Most of those were relaxed by a learned potential and then loosely by DFT, which in a few left the potential's cell as it was.", "In our tests the cohesive energies of 22 transition metals missed by 0.4 eV per atom on average, and a compound carries its elements' errors in proportion.", "The states at the Fermi level are averaged over about 0.1 eV.", "A label such as Y1 counts that element's sites, in the structure's order.", "The formation energy is relative to hcp Y (ferromagnetic in r²SCAN, unlike the real metal; the moments lower that metal by about 40 meV per Y atom), fcc Ag and hcp Zn.", "Our list of phases has no other structure of this formula, so none was compared."], "values": {"formation_energy_eV_per_atom": -0.181, "energy_above_hull_meV_per_atom": 58, "cohesive_energy_eV_per_atom": 3.73, "band_gap_eV": 0.0, "states_at_fermi_level_per_eV_per_atom": 0.94, "unenhanced_sommerfeld_coefficient_mJ_per_K2_per_mol_of_atoms": 2.22, "density_g_per_cm3": 5.52, "volume_Å3_per_atom": 27.25, "magnetic_order": "none", "dimensions_of_bonding": 3, "is_polar": false, "nearest_neighbours_Å": {"Ag–Ag": 2.69, "Y–Ag": 2.93, "Y–Zn": 3.11}, "neighbours": {"Y1": "3 Ag (1 at 2.93 and 2 at 3.14 Å), 1 Zn at 3.30 Å and 9 Y at 3.46 to 3.79 Å", "Y2": "2 Zn at 3.17 and 3.93 Å, 3 Ag at 3.19 Å and 9 Y at 3.42 to 3.71 Å", "Y3": "2 Ag at 2.93 and 3.23 Å, 2 Zn at 3.11 and 3.17 Å and 9 Y at 3.48 to 3.79 Å", "Ag1": "1 Ag at 2.86 Å, 8 Y (2 at 2.93, 4 at 3.14 and 2 at 3.19 Å) and 1 Zn at 3.45 Å", "Ag2": "1 Ag at 2.69 Å and 8 Y (2 at 2.93, 4 at 3.19 and 2 at 3.23 Å)", "Zn1": "8 Y (4 at 3.11 and 4 at 3.17 Å) and 2 Ag at 3.45 Å", "Zn2": "12 Y (4 at 3.17, 4 at 3.30 and 4 at 3.93 Å) [distorted icosahedron]"}, "lowest_mixture_of_other_formulas": [{"formula": "Y2Ag", "space_group": "Pnma", "share_of_atoms": 0.667, "formation_energy_eV_per_atom": -0.221, "structure_is_by_analogy": true}, {"formula": "Y2Zn", "space_group": "Pnma", "share_of_atoms": 0.333, "formation_energy_eV_per_atom": -0.273, "structure_is_from": "OQMD"}], "energy_above_that_mixture_meV_per_atom": 58}, "structure": {"cell": {"a": 9.76, "b": 10.05, "c": 10}, "sites": [["Y", "8l", 0, 0.1723, 0.2189], ["Y", "8m", 0.3248, 0, 0.2673], ["Y", "8n", 0.3072, 0.2463, 0], ["Ag", "4e", 0.1464, 0, 0], ["Ag", "4g", 0, 0.3661, 0], ["Zn", "2b", 0, 0.5, 0.5], ["Zn", "2c", 0.5, 0.5, 0]], "relaxed_in": "r²SCAN", "before_relaxation": {"source": "a calculated one from the Alexandria database", "space_group": "Immm", "cell": {"a": 9.711, "b": 10.028, "c": 10.095}, "sites": [["Y", "8l", 0, 0.1728, 0.2225], ["Y", "8m", 0.3248, 0, 0.2645], ["Y", "8n", 0.3065, 0.2499, 0], ["Ag", "4e", 0.1471, 0, 0], ["Ag", "4g", 0, 0.3646, 0], ["Zn", "2b", 0, 0.5, 0.5], ["Zn", "2c", 0.5, 0.5, 0]]}}, "notes_on_the_results": {"notes": ["No lower state came from starting with parallel or opposed spins."]}, "run_times": {"relaxation_and_ground_state": ["The learned potential PET-MAD, first guess at the structure, which DFT may not use (18 atoms): 23 s on 4 vCPUs (AMD EPYC).", "r²SCAN single point, 3 runs (18 atoms): from 18 s (4×4×4 k-mesh, light settings) to 92 s (3×3×3 k-mesh, spin-polarised) on 4 vCPUs (Intel Xeon), summing to 2.1 min.", "r²SCAN single point, 15 runs: from 14 s to 2.2 min (both of those: 18 atoms, 4×4×4 k-mesh, spin-polarised, light settings) on 16 vCPUs, summing to 12 min.", "r²SCAN relaxation (18 atoms, 96 k-points, 6 steps): 33 s on 16 vCPUs (Intel Xeon).", "r²SCAN single point with band energies (18 atoms, 96 k-points, bands at 107 k-points): 39 s on 16 vCPUs (Intel Xeon).", "Together these used 3.8 vCPU-hours."]}}